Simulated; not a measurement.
{"formula": "Ag2V2O7", "space_group": "C2/m", "property": "magnetic ground state among collinear orders", "method": {"name": "r²SCAN", "program": "dft", "known_error": "On insulators without a U in our tests, it told rightly whether a magnet has a net moment or is an antiferromagnet in 124 of 135, missed measured ordered moments by 0.4 μB on average, and gave an order to 9 of 22 that really have none. Its competing phases and elements may have used one too. Put on one zero, their energies agreed within 0.13 meV per atom in nine of ten, but about one magnetic run in fifty ended in another state."}, "notes": ["The moments are spins alone, and a site's is that within a sphere whose radius is about 0.4 of its atom's shortest bond.", "A label such as O3 counts that element's sites, in the structure's order."], "caution": "Some of these results are doubtful; see the notes after them.", "structure": {"cell": {"a": 7.785, "b": 8.852, "c": 4.986, "beta": 109.81}, "sites": [["Ag", "4g", 0, 0.3094, 0], ["V", "4i", 0.2008, 0, 0.4148], ["O", "2c", 0, 0, 0.5], ["O", "4i", 0.3827, 0, 0.7373], ["O", "8j", 0.2046, 0.1556, 0.2255]], "relaxed_in": "r²SCAN", "starting_structure": "a calculated one from the Alexandria database"}, "values": {"magnetic_order": "antiferromagnetic", "kind_of_order_is_decided_in_this_method": true, "net_moment_μB_per_formula_unit": 0.0, "site_moments_μB": {"Ag": [0.35, -0.35], "O3": [0.06, -0.06]}, "list_of_orders": [{"order": "the ground state's order (spins opposed in all of the Ag–Ag pairs at 3.41 Å and all at 4.07 Å)", "energy_meV_per_magnetic_atom": -25}, {"order": "spins opposed in all of the Ag–Ag pairs at 3.41 Å and none at 4.07 Å", "energy_meV_per_magnetic_atom": -9.9}, {"order": "no moments", "energy_meV_per_magnetic_atom": 0}]}, "ground_state": {"method": "r²SCAN", "program": "dft", "energy_above_hull_meV_per_atom": 59}, "notes_on_the_results": {"notes": ["By their coarse meshes of k-points, the list's energies can be several meV off.", "Another structure of this formula, one built by analogy with a form of Cu₂V₂O₇, in space group C2/c, lies 6 meV per atom below the crystal.", "Spins are opposed in all of the Ag–Ag pairs at 3.38 Å and in all at 4.03 Å. The spins form alternating (110) layers, 2.1 to 3.5 Å apart.", "This is the lowest state found from 15 collinear starts. The list's distances and energies, per Ag, are from rougher runs with fewer k-points, on the structure relaxed from parallel spins. With the two compared states relaxed and with the full k-points, this state lies 29 meV per Ag below the state without moments. In the list, the state at 0 is a metal.", "Without a U, the gap in r²SCAN of a compound with moments on an open d shell can be several times too narrow."]}}